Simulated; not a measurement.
{"series": "On GaF₃(01-12) at its sixfold site, one Ga atom takes one Me₂amd after another", "what_changes": "their number", "about": "These values are gathered from the members' own records, and the series may have further members that aren't given here. A pair of members is compared in the methods that have both. The methods disagree on it if two put it in opposite orders, each by more than any stated margin, and it's otherwise too close to tell if one is within that margin. Signs are counted likewise. A percentage is null where the mean size is within the margin. Agreement between methods doesn't show that they're right.", "quantities": [{"quantity": "the energy to take up the last ligand from its acid, in eV", "methods_and_checks": ["A model of a step in thermal atomic layer etching. Materials and reagents are varied systematically, so this pair needn't be a known or workable etch. Each value is the energy of its equation's right side less the left, so a large positive one is a very unfavourable step. What isn't in square brackets is a gas. Each gas is the one written molecule, though some would condense or form dimers, as those of Al and Ga do strongly. Plane-wave PAW DFT, with no zero-point terms. Learned potentials proposed the structures, r²SCAN+rVV10 converged them, and any other method is a single point on those. RPBE has no dispersion term, so can put a state that dispersion binds, as it does a large adsorbed molecule, far too high. This sort missed our check against the temperatures at which chlorosilanes and TiCl₄ begin to etch fluoride powders, which tests only an order. Over 17 cases, the energy of an atom's whole removal from one flat face in r²SCAN+rVV10 put 28 of 38 like pairs (74%) in the measured order, where the mark was 75% and chance gives 50%. Those cases rest on seven slabs, and no other ligand or sort of surface was tested. With two or more ligands on the atom, one search alone can miss a far lower form. "], "members": [{"member": "1", "note": "[surface] + H(Me₂amd) → [Ga with 1 Me₂amd] + HF. Me₂amd is N,N'-dimethylacetamidinate.", "r²SCAN+rVV10": -1.57, "HSE06-D3(BJ)": -1.48, "rev-vdW-DF2": -1.42, "RPBE": -0.28, "ωB97M-V": -1.61}, {"member": "2", "note": "[Ga with 1 Me₂amd] + H(Me₂amd) → [Ga with 2 Me₂amd] + HF. Me₂amd is N,N'-dimethylacetamidinate. By a learned potential, the surface with 2 Me₂amd on its Ga atom and 2 F fewer is metastable by about 1.7 eV.", "r²SCAN+rVV10": 0.4, "HSE06-D3(BJ)": 0.51, "rev-vdW-DF2": 0.42, "RPBE": 1.83, "ωB97M-V": 0.3}, {"member": "3", "note": "[Ga with 2 Me₂amd] + H(Me₂amd) → [Ga with 3 Me₂amd] + HF. With 3 Me₂amd, the Ga atom has moved 2.9 Å from its site, and is already partly removed. Me₂amd is N,N'-dimethylacetamidinate. By a learned potential, the surface with 2 Me₂amd on its Ga atom and 2 F fewer is metastable by about 1.7 eV.", "r²SCAN+rVV10": 0.56, "HSE06-D3(BJ)": 0.47, "rev-vdW-DF2": 0.47, "RPBE": 1.52, "ωB97M-V": 0.47}], "agreement": {"margin": 0.03, "all methods but RPBE": {"on_each_member's_sign": {"agree": 3, "disagree": 0}, "on_each_pair's_order": {"agree": 2, "disagree": 1}}, "all methods": {"on_each_member's_sign": {"agree": 3, "disagree": 0}, "on_each_pair's_order": {"agree": 2, "disagree": 1}}, "HSE06-D3(BJ) against r²SCAN+rVV10": {"on_each_member's_sign": {"agree": 3, "disagree": 0}, "on_each_pair's_order": {"agree": 2, "disagree": 1}, "mean_difference": 0.0367, "mean_absolute_difference_as_percent_of_the_mean_size": 11.5, "mean_absolute_difference_in_changes_between_members_as_percent_of_their_mean_size": 9.4}, "rev-vdW-DF2 against r²SCAN+rVV10": {"on_each_member's_sign": {"agree": 3, "disagree": 0}, "on_each_pair's_order": {"agree": 3, "disagree": 0}, "mean_difference": 0.0267, "mean_absolute_difference_as_percent_of_the_mean_size": 10.3, "mean_absolute_difference_in_changes_between_members_as_percent_of_their_mean_size": 11.3}, "ωB97M-V against r²SCAN+rVV10": {"on_each_member's_sign": {"agree": 3, "disagree": 0}, "on_each_pair's_order": {"agree": 3, "disagree": 0}, "mean_difference": -0.0767, "mean_absolute_difference_as_percent_of_the_mean_size": 9.1, "mean_absolute_difference_in_changes_between_members_as_percent_of_their_mean_size": 2.8}, "RPBE against r²SCAN+rVV10": {"on_each_member's_sign": {"agree": 3, "disagree": 0}, "on_each_pair's_order": {"agree": 2, "disagree": 1}, "mean_difference": 1.23, "mean_absolute_difference_as_percent_of_the_mean_size": 145.5, "mean_absolute_difference_in_changes_between_members_as_percent_of_their_mean_size": 22.1}}}, {"quantity": "the energy for the atom to leave with its ligands, in eV", "methods_and_checks": ["A model of a step in thermal atomic layer etching. Materials and reagents are varied systematically, so this pair needn't be a known or workable etch. Each value is the energy of its equation's right side less the left, so a large positive one is a very unfavourable step. What isn't in square brackets is a gas. Each gas is the one written molecule, though some would condense or form dimers, as those of Al and Ga do strongly. Plane-wave PAW DFT, with no zero-point terms. Learned potentials proposed the structures, r²SCAN+rVV10 converged them, and any other method is a single point on those. RPBE has no dispersion term, so can put a state that dispersion binds, as it does a large adsorbed molecule, far too high. This sort missed our check against the temperatures at which chlorosilanes and TiCl₄ begin to etch fluoride powders, which tests only an order. Over 17 cases, the energy of an atom's whole removal from one flat face in r²SCAN+rVV10 put 28 of 38 like pairs (74%) in the measured order, where the mark was 75% and chance gives 50%. Those cases rest on seven slabs, and no other ligand or sort of surface was tested. With two or more ligands on the atom, one search alone can miss a far lower form. "], "members": [{"member": "1", "note": "[Ga with 1 Me₂amd] → [vacancy] + GaF₂(Me₂amd). In r²SCAN+rVV10 the vacancy can heal by 1.0 eV.", "r²SCAN+rVV10": 5.49, "HSE06-D3(BJ)": 4.82, "rev-vdW-DF2": 4.37, "RPBE": 1.84, "ωB97M-V": 5.28}, {"member": "2", "note": "[Ga with 2 Me₂amd] → [vacancy] + GaF(Me₂amd)₂. By a learned potential, the surface with 2 Me₂amd on its Ga atom and 2 F fewer is metastable by about 1.7 eV. In r²SCAN+rVV10 the vacancy can heal by 1.0 eV.", "r²SCAN+rVV10": 5.36, "HSE06-D3(BJ)": 4.54, "rev-vdW-DF2": 4.22, "RPBE": 0.49, "ωB97M-V": 5.25}, {"member": "3", "note": "[Ga with 3 Me₂amd] → [vacancy] + Ga(Me₂amd)₃. With 3 Me₂amd, the Ga atom has moved 2.9 Å from its site, and is already partly removed. By a learned potential, the surface with 3 Me₂amd on its Ga atom and 3 F fewer is metastable by about 1.5 eV. In r²SCAN+rVV10 the vacancy can heal by 1.0 eV.", "r²SCAN+rVV10": 5.34, "HSE06-D3(BJ)": 4.57, "rev-vdW-DF2": 4.25, "RPBE": -0.19, "ωB97M-V": 5.33}], "agreement": {"margin": 0.03, "all methods but RPBE": {"on_each_member's_sign": {"agree": 3, "disagree": 0}, "on_each_pair's_order": {"agree": 0, "disagree": 1, "too_close_to_tell": 2}}, "all methods": {"on_each_member's_sign": {"agree": 2, "disagree": 1}, "on_each_pair's_order": {"agree": 0, "disagree": 2, "too_close_to_tell": 1}}, "HSE06-D3(BJ) against r²SCAN+rVV10": {"on_each_member's_sign": {"agree": 3, "disagree": 0}, "on_each_pair's_order": {"agree": 2, "disagree": 0, "too_close_to_tell": 1}, "mean_difference": -0.753, "mean_absolute_difference_as_percent_of_the_mean_size": 14.0, "mean_absolute_difference_in_changes_between_members_as_percent_of_their_mean_size": 100.0}, "rev-vdW-DF2 against r²SCAN+rVV10": {"on_each_member's_sign": {"agree": 3, "disagree": 0}, "on_each_pair's_order": {"agree": 2, "disagree": 0, "too_close_to_tell": 1}, "mean_difference": -1.12, "mean_absolute_difference_as_percent_of_the_mean_size": 20.7, "mean_absolute_difference_in_changes_between_members_as_percent_of_their_mean_size": 33.3}, "ωB97M-V against r²SCAN+rVV10": {"on_each_member's_sign": {"agree": 3, "disagree": 0}, "on_each_pair's_order": {"agree": 0, "disagree": 1, "too_close_to_tell": 2}, "mean_difference": -0.11, "mean_absolute_difference_as_percent_of_the_mean_size": 2.0, "mean_absolute_difference_in_changes_between_members_as_percent_of_their_mean_size": 133.3}, "RPBE against r²SCAN+rVV10": {"on_each_member's_sign": {"agree": 2, "disagree": 1}, "on_each_pair's_order": {"agree": 2, "disagree": 0, "too_close_to_tell": 1}, "mean_difference": -4.68, "mean_absolute_difference_as_percent_of_the_mean_size": 86.8, "mean_absolute_difference_in_changes_between_members_as_percent_of_their_mean_size": 1253.3}}}, {"quantity": "the energy of the whole removal from this site, in eV", "methods_and_checks": ["A model of a step in thermal atomic layer etching. Materials and reagents are varied systematically, so this pair needn't be a known or workable etch. Each value is the energy of its equation's right side less the left, so a large positive one is a very unfavourable step. What isn't in square brackets is a gas. Each gas is the one written molecule, though some would condense or form dimers, as those of Al and Ga do strongly. Plane-wave PAW DFT, with no zero-point terms. Learned potentials proposed the structures, r²SCAN+rVV10 converged them, and any other method is a single point on those. RPBE has no dispersion term, so can put a state that dispersion binds, as it does a large adsorbed molecule, far too high. This sort missed our check against the temperatures at which chlorosilanes and TiCl₄ begin to etch fluoride powders, which tests only an order. Over 17 cases, the energy of an atom's whole removal from one flat face in r²SCAN+rVV10 put 28 of 38 like pairs (74%) in the measured order, where the mark was 75% and chance gives 50%. Those cases rest on seven slabs, and no other ligand or sort of surface was tested. With two or more ligands on the atom, one search alone can miss a far lower form. "], "members": [{"member": "1", "note": "[surface] + H(Me₂amd) → [vacancy] + GaF₂(Me₂amd) + HF. In r²SCAN+rVV10 the vacancy can heal by 1.0 eV.", "r²SCAN+rVV10": 3.93, "HSE06-D3(BJ)": 3.34, "rev-vdW-DF2": 2.95, "RPBE": 1.55, "ωB97M-V": 3.66}, {"member": "2", "note": "[surface] + 2 H(Me₂amd) → [vacancy] + GaF(Me₂amd)₂ + 2 HF. In r²SCAN+rVV10 the vacancy can heal by 1.0 eV.", "r²SCAN+rVV10": 4.19, "HSE06-D3(BJ)": 3.56, "rev-vdW-DF2": 3.22, "RPBE": 2.03, "ωB97M-V": 3.94}, {"member": "3", "note": "[surface] + 3 H(Me₂amd) → [vacancy] + Ga(Me₂amd)₃ + 3 HF. In r²SCAN+rVV10 the vacancy can heal by 1.0 eV.", "r²SCAN+rVV10": 4.74, "HSE06-D3(BJ)": 4.07, "rev-vdW-DF2": 3.73, "RPBE": 2.88, "ωB97M-V": 4.5}], "agreement": {"margin": 0.03, "all methods but RPBE": {"on_each_member's_sign": {"agree": 3, "disagree": 0}, "on_each_pair's_order": {"agree": 3, "disagree": 0}}, "all methods": {"on_each_member's_sign": {"agree": 3, "disagree": 0}, "on_each_pair's_order": {"agree": 3, "disagree": 0}}, "HSE06-D3(BJ) against r²SCAN+rVV10": {"on_each_member's_sign": {"agree": 3, "disagree": 0}, "on_each_pair's_order": {"agree": 3, "disagree": 0}, "mean_difference": -0.63, "mean_absolute_difference_as_percent_of_the_mean_size": 14.7, "mean_absolute_difference_in_changes_between_members_as_percent_of_their_mean_size": 9.9}, "rev-vdW-DF2 against r²SCAN+rVV10": {"on_each_member's_sign": {"agree": 3, "disagree": 0}, "on_each_pair's_order": {"agree": 3, "disagree": 0}, "mean_difference": -0.987, "mean_absolute_difference_as_percent_of_the_mean_size": 23.0, "mean_absolute_difference_in_changes_between_members_as_percent_of_their_mean_size": 4.9}, "ωB97M-V against r²SCAN+rVV10": {"on_each_member's_sign": {"agree": 3, "disagree": 0}, "on_each_pair's_order": {"agree": 3, "disagree": 0}, "mean_difference": -0.253, "mean_absolute_difference_as_percent_of_the_mean_size": 5.9, "mean_absolute_difference_in_changes_between_members_as_percent_of_their_mean_size": 3.7}, "RPBE against r²SCAN+rVV10": {"on_each_member's_sign": {"agree": 3, "disagree": 0}, "on_each_pair's_order": {"agree": 3, "disagree": 0}, "mean_difference": -2.13, "mean_absolute_difference_as_percent_of_the_mean_size": 49.8, "mean_absolute_difference_in_changes_between_members_as_percent_of_their_mean_size": 64.2}}}, {"quantity": "the energy of the whole removal from the bulk crystal, in eV", "methods_and_checks": ["A model of a step in thermal atomic layer etching. Materials and reagents are varied systematically, so this pair needn't be a known or workable etch. Each value is the energy of its equation's right side less the left, so a large positive one is a very unfavourable step. What isn't in square brackets is a gas. Each gas is the one written molecule, though some would condense or form dimers, as those of Al and Ga do strongly. Plane-wave PAW DFT, with no zero-point terms. Learned potentials proposed the structures, r²SCAN+rVV10 converged them, and any other method is a single point on those. RPBE has no dispersion term, so can put a state that dispersion binds, as it does a large adsorbed molecule, far too high. This sort missed our check against the temperatures at which chlorosilanes and TiCl₄ begin to etch fluoride powders, which tests only an order. Over 17 cases, the energy of an atom's whole removal from one flat face in r²SCAN+rVV10 put 28 of 38 like pairs (74%) in the measured order, where the mark was 75% and chance gives 50%. Those cases rest on seven slabs, and no other ligand or sort of surface was tested. With two or more ligands on the atom, one search alone can miss a far lower form. "], "members": [{"member": "1", "note": "[Ga's share of the crystal] + H(Me₂amd) → GaF₂(Me₂amd) + HF.", "r²SCAN+rVV10": 2.19, "HSE06-D3(BJ)": 1.76, "rev-vdW-DF2": 1.54, "RPBE": 0.63, "ωB97M-V": 2.03}, {"member": "2", "note": "[Ga's share of the crystal] + 2 H(Me₂amd) → GaF(Me₂amd)₂ + 2 HF.", "r²SCAN+rVV10": 2.45, "HSE06-D3(BJ)": 1.98, "rev-vdW-DF2": 1.81, "RPBE": 1.11, "ωB97M-V": 2.3}, {"member": "3", "note": "[Ga's share of the crystal] + 3 H(Me₂amd) → Ga(Me₂amd)₃ + 3 HF.", "r²SCAN+rVV10": 3.0, "HSE06-D3(BJ)": 2.49, "rev-vdW-DF2": 2.32, "RPBE": 1.96, "ωB97M-V": 2.86}], "agreement": {"margin": 0.03, "all methods but RPBE": {"on_each_member's_sign": {"agree": 3, "disagree": 0}, "on_each_pair's_order": {"agree": 3, "disagree": 0}}, "all methods": {"on_each_member's_sign": {"agree": 3, "disagree": 0}, "on_each_pair's_order": {"agree": 3, "disagree": 0}}, "HSE06-D3(BJ) against r²SCAN+rVV10": {"on_each_member's_sign": {"agree": 3, "disagree": 0}, "on_each_pair's_order": {"agree": 3, "disagree": 0}, "mean_difference": -0.47, "mean_absolute_difference_as_percent_of_the_mean_size": 18.5, "mean_absolute_difference_in_changes_between_members_as_percent_of_their_mean_size": 9.9}, "rev-vdW-DF2 against r²SCAN+rVV10": {"on_each_member's_sign": {"agree": 3, "disagree": 0}, "on_each_pair's_order": {"agree": 3, "disagree": 0}, "mean_difference": -0.657, "mean_absolute_difference_as_percent_of_the_mean_size": 25.8, "mean_absolute_difference_in_changes_between_members_as_percent_of_their_mean_size": 4.9}, "ωB97M-V against r²SCAN+rVV10": {"on_each_member's_sign": {"agree": 3, "disagree": 0}, "on_each_pair's_order": {"agree": 3, "disagree": 0}, "mean_difference": -0.15, "mean_absolute_difference_as_percent_of_the_mean_size": 5.9, "mean_absolute_difference_in_changes_between_members_as_percent_of_their_mean_size": 2.5}, "RPBE against r²SCAN+rVV10": {"on_each_member's_sign": {"agree": 3, "disagree": 0}, "on_each_pair's_order": {"agree": 3, "disagree": 0}, "mean_difference": -1.31, "mean_absolute_difference_as_percent_of_the_mean_size": 51.6, "mean_absolute_difference_in_changes_between_members_as_percent_of_their_mean_size": 64.2}}}]}